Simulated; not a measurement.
{"formula": "LaPt5Ge2", "space_group": "Immm", "property": "optical response and colour of a metal", "method": {"name": "r²SCAN", "program": "dft", "known_error": "In our tests on 21 metals, its reflectance near 633 nm missed the measured one by 4 percentage points in the median, but by 19 to 28 in copper, TiN and AuAl₂, and in an earlier test by 38 in VN."}, "notes": ["The spectrum is that of independent particles, without local fields or spin–orbit coupling. The free electrons' damping isn't calculated, but taken as 0.1 eV. The transitions between bands are smeared by 0.1 eV, and their lifetimes, which would smooth peaks and dips, are left out.", "A reflectance is a flat surface's at normal incidence, and the colour is that of its mirror reflection in daylight. They and ε are means over polarisations. The film is free-standing and has that mean ε, and the sunlight is AM1.5G. The sphere is far smaller than the wavelength, and a value for a range is a mean over photon energy.", "r²SCAN misplaces the f levels of La, so the transitions from or to them are unreliable.", "The lowest plasmon is taken as the first energy at which ε₁ rises through zero with an ε₂ under 2, or under 5 if that zero is sharp. The strongest peak of energy loss can lie far higher. Over 8 eV ε₁ often grazes zero, so the plasmon can be many eV wide, and another zero could have counted. Its energy hasn't been tested against measurement."], "structure": {"cell": {"a": 4.035, "b": 7.152, "c": 9.86}, "sites": [["La", "2a", 0, 0, 0], ["Pt", "2d", 0.5, 0, 0.5], ["Pt", "8l", 0, 0.1967, 0.3549], ["Ge", "4j", 0.5, 0, 0.2516]], "relaxed_in": "r²SCAN", "starting_structure": "a calculated one from the Alexandria database"}, "values": {"unscreened_plasma_energy_of_free_electrons_eV": 3.55, "least_unscreened_plasma_energy_over_polarisations_eV": 3.39, "polarisation_of_plasmon_and_onset": "along b", "lowest_plasmon_eV": 14.68, "interband_onset_eV": null, "reflectance_percent": {"450 nm": 49, "550 nm": 52, "633 nm": 54, "650 nm": 54}, "permittivity_at_633_nm": {"ε1": 0.69, "ε2": 22}, "interband_ε2": {"0.5 eV": 49, "0.75 eV": 47, "1 eV": 36, "1.25 eV": 27, "1.5 eV": 24, "2 eV": 21, "3 eV": 13, "5 eV": 7.7}, "colour_CIELAB": {"L*": 78, "a*": 0, "b*": 3, "C*": 3}, "sunlight_absorbed_by_an_opaque_piece_percent": 44, "daylight_through_a_10_nm_film_percent": 24, "width_of_hyperbolic_range_eV": 0.0, "absorption_of_a_small_sphere_in_water_um2_per_um3": {"400 to 700 nm": 16, "700 to 1350 nm": 5.3}, "mean_interband_ε2_from_800_to_2500_nm": 36}, "ground_state": {"method": "r²SCAN", "program": "dft", "energy_above_hull_meV_per_atom": 30, "magnetic_order": "none"}, "notes_on_the_results": {"notes": ["The free electrons' plasma energy is 3.55 eV (3.4 along a, 3.8 along b and 3.4 along c). The plasmon is given for light polarised along b, where the crystal conducts best. That polarisation's ε₁ first rises through zero at 1.36 eV, but with an ε₂ of 24 that is too damped to count as a plasmon. The lowest zero that is sharp, or has little loss, is the plasmon at 14.68 eV.", "For light polarised along b, the ε₂ of the transitions between bands is already over 1 at 0.3 eV, the lowest energy that is looked at, so no onset is given. A clear window, in which it stays under 1 just above the plasmon, is looked for only where the plasmon lies under 5 eV.", "At 633 nm, by axis, ε is 3.2 + 21i along a, −1.4 + 24i along b and 0.18 + 21i along c. Depending on the polarisation, it reflects 52% along a, 57% along b and 54% along c, a contrast of 6 points by the unrounded values.", "The absorption of a small sphere of it in water has no strong, clear peak between 0.5 and 5 eV, but rises to 55 μm² per μm³ by 5 eV. The sphere's plasmon needs ε₁ near −3.5 and a small ε₂.", "From 1.88 eV to 3.56 eV, ε₁ is negative for one polarisation and positive for another, and that is the widest of several such stretches. But to count as hyperbolic it has to be larger in size than ε₂ in both, and no such range is 0.05 eV wide. Within that stretch it comes nearest at 2.28 eV, where ε is 3.6 + 16i along a, −0.82 + 19i along b and −3.5 + 18i along c."]}, "run_times": {"this_property": ["r²SCAN single point with independent-particle optics (8 atoms, 432 k-points, 216-point k-mesh for the optics, 146 bands, k·p interpolation between the k-points): 97 s on 4 vCPUs (AMD EPYC)."]}}